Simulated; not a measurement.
{"formula": "Na3FeH7", "space_group": "P4_2/mnm", "property": "band gap", "method": {"name": "HSE06, without phonons or spin–orbit coupling, but for the values that name the coupling", "program": "dft", "known_error": "In our tests on eight compounds of Cr, Fe, Co or Ni without moments, HSE06's gap was always wider than the measured one, by 0.5 to 2.3 eV, about as much as it lay above plain r²SCAN's."}, "notes": ["If this gap lies between the filled and the empty d levels of Fe, HSE06 may overstate it, since in pyrite it sets such levels over 1 eV farther apart than GW does (Zhang and Jiang, 2021, Front. Chem. 9, 747972).", "HSE06's band edges were sought on its k-mesh, at points where the ground state's bands lie at or near their edges, and where its own levels pointed to a narrower gap. So a place that symmetry doesn't fix is usually taken from those bands, and is only rough.", "Coordinates of k are in the reciprocal axes of the conventional cell."], "caution": "The crystal's structure or ground state is in some doubt; see the notes after the results.", "values": {"band_gap_eV": 3.88, "gap_type": "direct", "valence_top_at": "near k = (0, 0, 0.32)", "conduction_bottom_at": "near k = (0, 0, 0.32)", "least_direct_gap_eV": 3.88, "band_gap_with_spin_orbit_eV": 3.88}, "structure": {"cell": {"a": 9.223, "c": 5.059}, "sites": [["Na", "4f", 0.1155, 0.1155, 0], ["Na", "8i", 0.2001, 0.4664, 0], ["Fe", "4g", 0.2013, 0.7987, 0], ["H", "4g", 0.3182, 0.6818, 0], ["H", "8i", 0.0722, 0.6803, 0], ["H", "8j", 0.259, 0.259, 0.2206], ["H", "8j", 0.3907, 0.3907, 0.3087]], "relaxed_in": "r²SCAN", "starting_structure": "a calculated one from the Open Quantum Materials Database"}, "ground_state": {"method": "r²SCAN", "program": "dft", "energy_above_hull_meV_per_atom": 0, "band_gap_eV": 2.09, "magnetic_order": "none"}, "notes_on_the_results": {"notes": ["The valence bands are as high at A, to within 0.01 eV.", "Spin–orbit coupling doesn't change the gap in r²SCAN on this structure, and so is taken not to change HSE06's.", "The remaining notes are on the crystal's structure and ground state.", "Learned potentials relaxed some other structures of this formula and put them higher, and DFT didn't calculate them, so one may still be lower."]}, "run_times": {"this_property": ["HSE06 single point with band energies (44 atoms, 45 k-points, bands at 6 k-points): 47 s on 16 vCPUs (Intel Xeon).", "r²SCAN+SOC single point with band energies (44 atoms, 24 k-points, with a search for the band edges over many further k-points): 23 s on 16 vCPUs (Intel Xeon).", "Together these used 19 vCPU-minutes.", "Of these, the runs added for a study of the band edges with spin–orbit coupling (methods run: r²SCAN+SOC) used 6.1 vCPU-minutes.", "A calculation may also rest on runs that weren't added for it."]}}